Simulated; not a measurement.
{"formula": "Rh2Pd3Pt3", "space_group": "Pmmm", "property": "orbital make-up of the electronic states", "method": {"name": "r²SCAN, with Löwdin's projections of the states", "program": "our DFT code", "known_error": "In our tests on 61 crystals, our DFT code and VASP agreed within 0.05 eV on a centre and 1 point on a share nine times in ten, but another choice of orbitals often changes a share by 10 to 60% of itself, and typically moves a centre by 0.1 eV, or by 0.3 for an early metal's d and 0.7 for a metal's p."}, "notes": ["Our DFT code projects the states on free atoms' orbitals, made orthogonal by Löwdin's method, and our own script averages over energy, so counts and shares are approximate.", "A shell's centre is the mean energy of the middle 80% of its filled states, over all its element's atoms, and its marks are the means around their 10% and 90% points. Its count includes its share of the bonds, so a formally empty shell has one too.", "Energies are from the Fermi level, and states are counted down to −12 eV. A shell may have gaps between its marks, so its centre is a mean and needn't be a level. Weight in a distant band can pull a mark far out, and the centre too.", "Densities of states are of both spins, and are converged to about 5%, except beside narrow peaks and in dips. Those at the Fermi level are averaged over about 0.1 eV, so beside a steep edge they take in its tail.", "The rest of the states lies in shells that aren't named, such as most elements' outer s, or in no orbital, as between the atoms. Most metals' empty p shells aren't projected on, so their neighbours' counts and shares take in part of that weight.", "These states are calculated without spin–orbit coupling, which would split Pt 5d.", "The remaining notes are on the crystal's structure and ground state.", "The magnetic orders were compared without spin–orbit coupling, which is strong on Rh, and can change which is lowest.", "r²SCAN can give a metal moments that are too large, or that the real one lacks, and can choose the wrong order."], "structure": {"cell": {"a": 3.915, "b": 3.899, "c": 7.774}, "sites": [["Rh", "2q", 0, 0, 0.2501], ["Pd", "1b", 0.5, 0, 0], ["Pd", "2t", 0.5, 0.5, 0.2492], ["Pt", "1d", 0.5, 0, 0.5], ["Pt", "1e", 0, 0.5, 0], ["Pt", "1g", 0, 0.5, 0.5]], "relaxed_in": "r²SCAN", "starting_structure": "a calculated one from the Alexandria database"}, "values": {"filled_shells": {"Rh 4d": {"electrons_per_atom": 8.2, "centre_eV": -2.45, "lower_mark_eV": -5.3, "upper_mark_eV": -0.4}, "Pd 4d": {"electrons_per_atom": 9.2, "centre_eV": -3.05, "lower_mark_eV": -5.4, "upper_mark_eV": -0.7}, "Pt 5d": {"electrons_per_atom": 8.9, "centre_eV": -3.4, "lower_mark_eV": -5.7, "upper_mark_eV": -0.7}}, "states_at_the_fermi_level_per_eV_per_atom": 1.32, "mean_states_per_eV_per_atom_in_ranges_from_the_fermi_level": {"−1.5 to 0 eV": 1.43, "−0.3 to 0 eV": 1.54, "0 to 0.3 eV": 1.18, "0 to 1.5 eV": 0.67}, "shares_at_the_fermi_level_percent": {"Rh 4d": 34, "Pt 5d": 33, "Pd 4d": 28, "the rest": 5}, "states_at_the_fermi_level_per_eV_per_atom_of_its_element": {"Rh 4d": 1.79, "Pd 4d": 0.99, "Pt 5d": 1.18}}, "ground_state": {"method": "r²SCAN", "program": "our DFT code", "energy_above_hull_meV_per_atom": 49, "magnetic_order": "ferromagnetic"}, "notes_on_the_results": {"notes": ["Within 1.5 eV of the Fermi level the density of states, per eV and atom and averaged over about 0.1 eV, is highest (1.75) at −0.40 eV. Within 1.5 eV of the Fermi level it is lowest (0.26) at the upper end of that range."]}, "run_times": {"this_property": ["Our DFT code, r²SCAN single point with density of states (8 atoms, 405 k-points, 2,601-point k-mesh for the density of states, spin-polarised): 77 s on 16 vCPUs (Intel Xeon)."]}}